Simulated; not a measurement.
{"material": "Au(111) on ZnF₂(110) (rutile structure)", "family": "metal films on oxides and halides", "design": {"metal": "Au(111)", "substrate": "ZnF2(110)"}, "interface": "Au(111) on ZnF₂(110) (rutile structure)", "metal_structure": "fcc", "model": "A clean film on a clean face, at 0 K. It is strained to a common cell with at least six of its atoms to a layer, and never to a smaller one or a multiple of that, even where the two lattices match, so it usually meets the face at many different sites. The work of adhesion is the work to part them, or twice the metal's surface energy if that is less. The contact angle follows from it by the Young–Dupré equation.", "method": "r²SCAN+rVV10 with PAW at 450 eV, in the DFT code. The learned potential PET-MAD searched for the face's reconstruction and the film's placing, and DFT relaxed the lowest that it found, with the ceramic's lower half held and the film's outer layers rigid. There is no dipole correction. Each material's crystal and surface energy, and an insulator's band edges, were calculated once beforehand, and aren't among this design's timed runs.", "check_against_measurements": {"summary": "The work of adhesion was compared with published wetting, mostly read at second hand (Harding 1970, Ogino 1973, Li 1992, Gladkikh 2015, and others). Nearly all is of liquid drops, whose works were divided by 0.78, the median ratio of the liquids' measured tensions to the calculated surface energies. On 46 pairs, changes were 0.73 J/m² off, against 0.84 for predicting none, but changes of substrate alone were no better than predicting none, and Fe, Co and Ni on silica came out about 1 J/m² too low. So the least change is supported only for a change of metal. A single contact angle, fitted to all pairs, does better, at 0.60. Pairs that reacted in the laboratory were left out, though some are allowed here, such as Ti on MgO. The angle was not scored, and the height and the barrier are unchecked. Three pairs that were found later, on Y₂O₃ and BaTiO₃, were missed by 0.4 to 0.6 J/m², and leave those figures nearly as they are. Only 16 of the listed crystals were compared, so the rest are unchecked, as are films of Sb, Bi and compounds.", "properties": {"work of adhesion": {"bar": "missed, with an error in a change of 0.73 J/m² where at most 0.45 was allowed, and 73% of signs right where 80% were needed", "least_change_taken_as_resolved": "0.8 J/m²"}}, "failed": {"a work of adhesion's change between two substrates": "an error in a change of 0.68 J/m², against a bar of 0.45 and 0.60 for predicting no change"}}, "known_limit": "The work to part is the strained film's, while the metal's surface energy is the unstrained one. The contact angle, the cap on the work of adhesion and any interface energy therefore mix the two, and may be biased where the strain changes the film's area by over 5%, as it does in this cell. The size of that bias wasn't calculated.", "work_of_adhesion_J_per_m2": 0.52, "work_to_part_J_per_m2": 0.52, "work_to_part_before_sides_relax_J_per_m2": 0.64, "work_to_part_by_PET_MAD_J_per_m2": 0.19, "given_back_as_sides_relax_J_per_m2": {"film": 0.05, "ceramic": 0.07}, "contact_angle_degrees": 125, "metal_surface_energy_J_per_m2": 1.22, "ceramic_surface_energy_mean_of_both_faces_J_per_m2": 0.74, "first_layer_above_highest_ceramic_atom_angstrom": 2.23, "first_layer_to_nearest_ceramic_atom": {"Au–F": {"least_angstrom": 2.44, "mean_angstrom": 3.0, "film_atoms": 12, "film_atoms_near_the_least": 5, "near_means_within_angstrom": 0.35}, "Au–Zn": {"least_angstrom": 3.16, "mean_angstrom": 3.66, "film_atoms": 12, "film_atoms_near_the_least": 2, "near_means_within_angstrom": 0.35}}, "in_the_top_angstrom_of_a_cell_of_the_bare_face": "1 F", "area_angstrom2": 82.6, "film_principal_strains": [-0.0087, -0.0461], "angle_as_laid_between_film_shortest_in_plane_bond_and_face_shortest_repeat_degrees": 23.0, "k_mesh": [4, 2, 1], "electron_barrier_with_HSE06_edges_eV": 1.49, "ceramic_HSE06_gap_on_its_mesh_eV": 6.19, "barrier_range_over_the_middle_atoms_eV": 1.02, "barrier_definition": "The bulk's HSE06 conduction edge, lined up on the electrostatic potential at the slab's middle atoms, less the slab's r²SCAN+rVV10 Fermi level. The range is the span of those atoms' line-ups. That span is between single sites of a thin, relaxed slab, and isn't the mean's error. In 173 test designs the innermost atoms alone moved the mean by at most about 0.25 eV.", "bulk_HSE06_and_r2SCAN_edges_seconds_on_16_CPUs": 20, "crystals": ["ZnF₂ is indexed in P42/mnm, with a = 4.683 Å, c = 3.118 Å, as DFT relaxed it. It started from the Crystallography Open Database's entry 2103615, which PET-MAD relaxed first."], "structure_relaxed_by_PET_MAD": {"cell_angstrom": [[-6.623, 3.118, 0.0], [-6.623, -9.355, 0.0], [0.0, 0.0, 30.203]], "elements": ["F", "F", "F", "F", "F", "F", "F", "F", "F", "F", "F", "F", "Zn", "Zn", "Zn", "Zn", "Zn", "Zn", "Zn", "Zn", "F", "F", "F", "F", "F", "F", "F", "F", "F", "F", "F", "F", "F", "F", "F", "F", "Zn", "Zn", "Zn", "Zn", "Zn", "Zn", "Zn", "Zn", "F", "F", "F", "F", "F", "F", "F", "F", "F", "F", "F", "F", "F", "F", "F", "F", "Zn", "Zn", "Zn", "Zn", "Zn", "Zn", "Zn", "Zn", "F", "F", "F", "F", "Au", "Au", "Au", "Au", "Au", "Au", "Au", "Au", "Au", "Au", "Au", "Au", "Au", "Au", "Au", "Au", "Au", "Au", "Au", "Au", "Au", "Au", "Au", "Au", "Au", "Au", "Au", "Au", "Au", "Au", "Au", "Au", "Au", "Au", "Au", "Au", "Au", "Au", "Au", "Au", "Au", "Au", "Au", "Au", "Au", "Au", "Au", "Au"], "positions_angstrom": [[-9.934, -6.24, 5.5], [-9.934, -3.122, 5.5], [-3.312, -0.003, 5.5], [-3.312, -3.122, 5.5], [-12.018, -4.679, 6.632], [-5.395, -4.679, 6.632], [-5.395, 1.558, 6.632], [-5.395, -1.56, 6.632], [-7.851, -4.679, 6.632], [-7.851, -1.56, 6.632], [-7.851, -7.797, 6.632], [-1.228, -1.56, 6.632], [-6.623, -6.238, 6.827], [-6.623, -3.12, 6.827], [-6.623, 3.117, 6.827], [-6.623, -0.001, 6.827], [-9.934, -4.68, 6.641], [-9.934, -1.562, 6.641], [-3.312, 1.556, 6.641], [-3.312, -1.562, 6.641], [-9.934, -6.238, 8.071], [-9.934, -3.12, 8.071], [-3.311, -0.001, 8.071], [-3.311, -3.12, 8.071], [-6.623, -6.237, 8.789], [-6.623, -3.119, 8.789], [-0.0, -0.0, 8.789], [-6.623, -0.0, 8.789], [-8.628, -4.678, 10.085], [-8.628, -1.559, 10.085], [-8.628, -7.796, 10.085], [-2.005, -1.559, 10.085], [-11.24, -4.678, 10.085], [-4.617, -4.678, 10.085], [-4.617, 1.559, 10.085], [-4.617, -1.559, 10.085], [-9.934, -6.237, 10.085], [-9.934, -3.118, 10.085], [-3.311, 0.0, 10.085], [-3.311, -3.118, 10.085], [-6.623, -4.678, 10.085], [-6.623, -1.559, 10.085], [-6.623, -7.796, 10.085], [-6.623, 1.559, 10.085], [-6.624, -6.238, 11.425], [-6.625, -3.118, 11.425], [-6.626, 3.118, 11.422], [-6.624, 0.0, 11.422], [-9.933, -6.239, 12.13], [-9.933, -3.117, 12.131], [-3.307, 0.002, 12.131], [-3.309, -3.113, 12.13], [-12.004, -4.679, 13.591], [-5.383, -4.676, 13.593], [-5.383, 1.563, 13.594], [-5.386, -1.561, 13.598], [-7.861, -4.677, 13.592], [-7.863, -1.555, 13.594], [-7.857, -7.795, 13.609], [-1.237, -1.561, 13.603], [-6.618, -6.235, 13.393], [-6.627, -3.116, 13.392], [-0.002, -0.0, 13.388], [-6.617, 0.002, 13.388], [-9.933, -4.678, 13.485], [-3.312, -4.67, 13.484], [-3.309, 1.562, 13.494], [-3.312, -1.556, 13.494], [-9.928, -6.23, 14.708], [-9.933, -3.116, 14.702], [-3.319, 0.001, 14.707], [-3.315, -3.122, 14.708], [-16.047, -7.447, 17.32], [-19.915, -4.593, 17.204], [-17.161, -4.851, 17.318], [-17.715, -9.784, 17.27], [-21.564, -6.93, 17.266], [-18.816, -7.189, 17.223], [-19.367, -12.13, 17.182], [-23.226, -9.267, 17.31], [-20.462, -9.53, 17.183], [-21.014, -14.468, 17.236], [-24.888, -11.609, 17.263], [-22.115, -11.87, 17.28], [-17.346, -6.492, 19.826], [-14.577, -6.748, 19.817], [-18.448, -3.891, 19.821], [-19.0, -8.831, 19.808], [-16.237, -9.089, 19.816], [-20.1, -6.231, 19.813], [-20.65, -11.166, 19.804], [-17.897, -11.427, 19.802], [-21.753, -8.57, 19.805], [-22.304, -13.504, 19.817], [-19.548, -13.763, 19.815], [-23.412, -10.905, 19.81], [-18.615, -5.537, 22.336], [-15.856, -5.797, 22.336], [-13.096, -6.057, 22.336], [-20.271, -7.876, 22.336], [-17.511, -8.136, 22.336], [-14.752, -8.396, 22.336], [-21.926, -10.215, 22.336], [-19.167, -10.475, 22.336], [-16.408, -10.735, 22.336], [-23.582, -12.554, 22.336], [-20.823, -12.814, 22.336], [-18.063, -13.074, 22.336], [-16.04, -7.443, 24.704], [-19.903, -4.584, 24.704], [-17.143, -4.844, 24.704], [-17.695, -9.782, 24.704], [-21.558, -6.923, 24.704], [-18.799, -7.183, 24.704], [-19.351, -12.121, 24.704], [-23.214, -9.262, 24.704], [-20.455, -9.522, 24.704], [-21.007, -14.459, 24.704], [-24.87, -11.601, 24.704], [-22.11, -11.861, 24.704]]}, "structure_relaxed_by_DFT": {"cell_angstrom": [[-6.623, 3.118, 0.0], [-6.623, -9.355, 0.0], [0.0, 0.0, 30.203]], "elements": ["F", "F", "F", "F", "F", "F", "F", "F", "F", "F", "F", "F", "Zn", "Zn", "Zn", "Zn", "Zn", "Zn", "Zn", "Zn", "F", "F", "F", "F", "F", "F", "F", "F", "F", "F", "F", "F", "F", "F", "F", "F", "Zn", "Zn", "Zn", "Zn", "Zn", "Zn", "Zn", "Zn", "F", "F", "F", "F", "F", "F", "F", "F", "F", "F", "F", "F", "F", "F", "F", "F", "Zn", "Zn", "Zn", "Zn", "Zn", "Zn", "Zn", "Zn", "F", "F", "F", "F", "Au", "Au", "Au", "Au", "Au", "Au", "Au", "Au", "Au", "Au", "Au", "Au", "Au", "Au", "Au", "Au", "Au", "Au", "Au", "Au", "Au", "Au", "Au", "Au", "Au", "Au", "Au", "Au", "Au", "Au", "Au", "Au", "Au", "Au", "Au", "Au", "Au", "Au", "Au", "Au", "Au", "Au", "Au", "Au", "Au", "Au", "Au", "Au"], "positions_angstrom": [[-9.934, -6.24, 5.5], [-9.934, -3.122, 5.5], [-3.312, -0.003, 5.5], [-3.312, -3.122, 5.5], [-12.018, -4.679, 6.632], [-5.395, -4.679, 6.632], [-5.395, 1.558, 6.632], [-5.395, -1.56, 6.632], [-7.851, -4.679, 6.632], [-7.851, -1.56, 6.632], [-7.851, -7.797, 6.632], [-1.228, -1.56, 6.632], [-6.623, -6.238, 6.827], [-6.623, -3.12, 6.827], [-6.623, 3.117, 6.827], [-6.623, -0.001, 6.827], [-9.934, -4.68, 6.641], [-9.934, -1.562, 6.641], [-3.312, 1.556, 6.641], [-3.312, -1.562, 6.641], [-9.934, -6.238, 8.071], [-9.934, -3.12, 8.071], [-3.311, -0.001, 8.071], [-3.311, -3.12, 8.071], [-6.623, -6.237, 8.789], [-6.623, -3.119, 8.789], [-0.0, -0.0, 8.789], [-6.623, -0.0, 8.789], [-8.628, -4.678, 10.085], [-8.628, -1.559, 10.085], [-8.628, -7.796, 10.085], [-2.005, -1.559, 10.085], [-11.24, -4.678, 10.085], [-4.617, -4.678, 10.085], [-4.617, 1.559, 10.085], [-4.617, -1.559, 10.085], [-9.934, -6.237, 10.085], [-9.934, -3.118, 10.085], [-3.311, 0.0, 10.085], [-3.311, -3.118, 10.085], [-6.623, -4.678, 10.085], [-6.623, -1.559, 10.085], [-6.623, -7.796, 10.085], [-6.623, 1.559, 10.085], [-6.616, -6.24, 11.422], [-6.628, -3.115, 11.424], [-6.624, 3.118, 11.409], [-6.621, 0.002, 11.409], [-9.937, -6.246, 12.065], [-9.934, -3.118, 12.062], [-3.31, 0.001, 12.069], [-3.307, -3.107, 12.065], [-11.986, -4.691, 13.499], [-5.362, -4.663, 13.482], [-5.366, 1.563, 13.488], [-5.374, -1.558, 13.503], [-7.88, -4.691, 13.481], [-7.88, -1.543, 13.497], [-7.87, -7.794, 13.503], [-1.255, -1.559, 13.49], [-6.601, -6.235, 13.461], [-6.641, -3.118, 13.465], [-0.004, -0.002, 13.426], [-6.617, 0.005, 13.425], [-9.93, -4.686, 13.392], [-3.312, -4.666, 13.393], [-3.304, 1.559, 13.415], [-3.317, -1.555, 13.414], [-9.932, -6.232, 14.592], [-9.932, -3.117, 14.564], [-3.314, 0.002, 14.596], [-3.307, -3.118, 14.592], [-15.954, -7.533, 16.977], [-19.836, -4.68, 16.669], [-17.091, -4.927, 16.982], [-17.655, -9.882, 16.928], [-21.465, -7.02, 16.856], [-18.741, -7.274, 16.78], [-19.301, -12.221, 16.59], [-23.144, -9.35, 17.0], [-20.369, -9.611, 16.579], [-20.931, -14.557, 16.769], [-24.83, -11.688, 16.868], [-22.012, -11.94, 16.92], [-17.306, -6.536, 19.355], [-14.52, -6.763, 19.334], [-18.409, -3.917, 19.344], [-18.961, -8.852, 19.313], [-16.189, -9.134, 19.344], [-20.051, -6.24, 19.316], [-20.594, -11.173, 19.293], [-17.863, -11.464, 19.331], [-21.693, -8.597, 19.326], [-22.247, -13.538, 19.34], [-19.503, -13.767, 19.307], [-23.368, -10.951, 19.345], [-18.68, -5.481, 21.78], [-15.92, -5.741, 21.78], [-13.161, -6.001, 21.78], [-20.336, -7.82, 21.78], [-17.576, -8.08, 21.78], [-14.817, -8.34, 21.78], [-21.991, -10.158, 21.78], [-19.232, -10.418, 21.78], [-16.472, -10.678, 21.78], [-23.647, -12.497, 21.78], [-20.888, -12.757, 21.78], [-18.128, -13.017, 21.78], [-16.105, -7.387, 24.147], [-19.968, -4.528, 24.147], [-17.208, -4.788, 24.147], [-17.76, -9.725, 24.147], [-21.623, -6.867, 24.147], [-18.864, -7.127, 24.147], [-19.416, -12.064, 24.147], [-23.279, -9.206, 24.147], [-20.52, -9.466, 24.147], [-21.072, -14.403, 24.147], [-24.935, -11.544, 24.147], [-22.175, -11.804, 24.147]]}, "run_times": ["search of a film's placings with PET-MAD (120 atoms): 69 s on 16 vCPUs (AMD EPYC).", "r²SCAN+rVV10 relaxation of a slab, 5 runs (48 to 120 atoms): 53 to 778 s each on 16 vCPUs (AMD EPYC, Intel Xeon).", "r²SCAN+rVV10 levels of a slab (120 atoms): 70 s on 16 vCPUs (AMD EPYC)."]}